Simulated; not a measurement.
{"formula": "Ca8Rh2Cu", "space_group": "Cm", "property": "orbital make-up of the electronic states", "method": {"name": "r²SCAN, with Löwdin's projections of the states", "program": "our DFT code", "known_error": "In our tests on 61 crystals, our DFT code and VASP agreed within 0.05 eV on a centre and 1 point on a share nine times in ten, but another choice of orbitals often changes a share by 10 to 60% of itself, and typically moves a centre by 0.1 eV, or by 0.3 for an early metal's d and 0.7 for a metal's p."}, "notes": ["Our DFT code projects the states on free atoms' orbitals, made orthogonal by Löwdin's method, and our own script averages over energy, so counts and shares are approximate.", "A shell's centre is the mean energy of the middle 80% of its filled states, over all its element's atoms, and its marks are the means around their 10% and 90% points. Its count includes its share of the bonds, so a formally empty shell has one too.", "Energies are from the Fermi level, and states are counted down to −12 eV. A shell may have gaps between its marks, so its centre is a mean and needn't be a level. Weight in a distant band can pull a mark far out, and the centre too.", "Densities of states are of both spins, and are converged to about 5%, except beside narrow peaks and in dips. Those at the Fermi level are averaged over about 0.1 eV, so beside a steep edge they take in its tail.", "The rest of the states lies in shells that aren't named, such as most elements' outer s, or in no orbital, as between the atoms. Most metals' empty p shells aren't projected on, so their neighbours' counts and shares take in part of that weight.", "The empty d shell of Ca is projected on for the shares, and not for the counts.", "The d shell of Ca is wide enough to take in part of the neighbours' states, so its weight at the Fermi level can be too high."], "structure": {"cell": {"a": 8.767, "b": 12.888, "c": 6.1, "beta": 106.85}, "sites": [["Ca", "2a", 0, 0, 0], ["Ca", "2a", 0.2595, 0, 0.594], ["Ca", "4b", 0.1251, 0.277, 0.7889], ["Ca", "4b", 0.3319, 0.3645, 0.3784], ["Ca", "4b", 0.4235, 0.1362, 0.1914], ["Rh", "4b", 0.1304, 0.1863, 0.2947], ["Cu", "2a", 0.6245, 0, 0.968]], "relaxed_in": "r²SCAN", "starting_structure": "a calculated one from the Alexandria database"}, "values": {"filled_shells": {"Rh 4d": {"electrons_per_atom": 9.1, "centre_eV": -1.81, "lower_mark_eV": -2.1, "upper_mark_eV": -1.4}, "Cu 3d": {"electrons_per_atom": 9.9, "centre_eV": -2.77, "lower_mark_eV": -2.9, "upper_mark_eV": -2.6}}, "states_at_the_fermi_level_per_eV_per_atom": 0.53, "mean_states_per_eV_per_atom_in_ranges_from_the_fermi_level": {"−1.5 to 0 eV": 0.53, "−0.3 to 0 eV": 0.64, "0 to 0.3 eV": 0.47, "0 to 1.5 eV": 0.81}, "shares_at_the_fermi_level_percent": {"Ca 3d": 55, "Rh 4d": 6, "Cu 3d": 1, "the rest": 38}, "states_at_the_fermi_level_per_eV_per_atom_of_its_element": {"Ca 3d": 0.4, "Rh 4d": 0.19, "Cu 3d": 0.042}}, "ground_state": {"method": "r²SCAN", "program": "our DFT code", "energy_above_hull_meV_per_atom": 77, "magnetic_order": "none"}, "notes_on_the_results": {"notes": ["Within 1.5 eV of the Fermi level the density of states, per eV and atom and averaged over about 0.1 eV, is highest (1.19) at +1.30 eV. Within 1.5 eV of the Fermi level it is lowest (0.43) at +0.10 eV."]}, "run_times": {"this_property": ["Our DFT code, r²SCAN single point with density of states, 2 runs (11 atoms, 150 k-points, 1,100-point k-mesh for the density of states): 1.9 to 2.2 min each on 16 vCPUs (AMD EPYC).", "Of these, the runs added for the analysis of the shells (methods run: r²SCAN) used 30 vCPU-minutes.", "Of these, the runs added for the analysis of the Fermi level (methods run: r²SCAN) used 35 vCPU-minutes.", "A calculation may also rest on runs that weren't added for it."]}}